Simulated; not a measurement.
{"formula": "Zr12In3Bi", "space_group": "Pmmm", "property": "Bader charges", "method": {"name": "r²SCAN, with Bader's analysis of the density", "program": "our DFT code", "known_error": "In our tests on over 100 crystals, our DFT code's and VASP's mean charges of an element differed by 0.01 e in the median, and by about 0.3 e at most, in perchlorates, where our DFT code's match a calculation with all the electrons."}, "notes": ["A Bader charge is not an oxidation state: in a salt it's usually smaller, and in an alloy it also counts how the atoms share the space.", "Our own script averages the atoms' charges, and gives any maximum of the density on a bond between two like atoms of a non-metal or metalloid to those atoms.", "Electrons between the atoms, as in an electride, count as an atom's unless the density has a maximum there.", "The values leave out spin–orbit coupling."], "caution": "The crystal's structure or ground state is in some doubt; see the notes after the results.", "values": {"mean_charges_e": {"Zr": 0.53, "In": -1.58, "Bi": -1.55}, "mean_basin_volumes_Å3": {"Zr": 20.3, "In": 29.2, "Bi": 31.7}}, "structure": {"cell": {"a": 5.653, "b": 5.656, "c": 11.337}, "sites": [["Zr", "2m", 0, 0.2502, 0], ["Zr", "2n", 0, 0.2451, 0.5], ["Zr", "2s", 0.5, 0, 0.1231], ["Zr", "2s", 0.5, 0, 0.3712], ["Zr", "4x", 0.2482, 0.5, 0.2483], ["In", "1f", 0.5, 0.5, 0], ["In", "2q", 0, 0, 0.2506], ["Bi", "1h", 0.5, 0.5, 0.5]], "relaxed_in": "r²SCAN", "starting_structure": "a calculated one from the Alexandria database"}, "ground_state": {"method": "r²SCAN", "program": "our DFT code", "energy_above_hull_meV_per_atom": 25, "magnetic_order": "ferromagnetic"}, "notes_on_the_results": {"notes": ["The remaining notes are on the crystal's structure and ground state.", "DFT often gives a metal weak moments that the real one lacks, so this one's may not be real."]}, "run_times": {"this_property": ["Our DFT code, r²SCAN single point with Bader charges (16 atoms, 252 k-points, spin-polarised): 65 s on 16 vCPUs (Intel Xeon)."]}}